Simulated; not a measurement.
{"formula": "C28H26CuN4O6", "space_group": "P-1", "property": "Bader charges", "method": {"name": "r²SCAN+rVV10, with Bader's analysis of the density", "program": "our DFT code", "known_error": "In our tests on over 100 crystals, our DFT code's and VASP's mean charges of an element differed by 0.01 e in the median, and by about 0.3 e at most, in perchlorates, where our DFT code's match a calculation with all the electrons."}, "notes": ["Sites are numbered by element in the order of the structure's list, and are given only where an element's atoms differ by 0.05 e or more.", "A Bader charge is not an oxidation state: in a salt it's usually smaller, and in an alloy it also counts how the atoms share the space.", "Our own script averages the atoms' charges, and gives any maximum of the density on a bond between two like atoms of a non-metal or metalloid to those atoms.", "The remaining notes are on the crystal's structure and ground state.", "r²SCAN binds monovalent Cu in oxides too weakly against divalent Cu and the metal, by about 0.1 eV for each Cu atom in our test against measurement. So it makes Cu₂O unstable against CuO and Cu, though the real one is stable.", "Without a U, the gap in r²SCAN+rVV10 of a compound with moments on an open d shell can be several times too narrow.", "r²SCAN+rVV10 can choose the wrong magnetic order, or give one to a crystal that really has none."], "caution": "The crystal's structure or ground state is in some doubt; see the notes after the results.", "values": {"mean_charges_e": {"N": -1.34, "H": 0.11, "Cu": 1.14, "C": 0.31, "O": -1.24}, "charges_of_unlike_sites_e": {"H1": 0.09, "H2": 0.11, "H3": 0.06, "H4": 0.5, "H5": 0.07, "H6": 0.03, "H7": 0.14, "H8": 0.11, "H9": 0.04, "H10": 0.04, "H11": 0.04, "H12": 0.11, "H13": 0.13, "C1": -0.03, "C2": -0.04, "C3": -0.03, "C4": 1.7, "C5": 1.49, "C6": -0.06, "C7": -0.02, "C8": -0.02, "C9": 0.5, "C10": 0.51, "C11": -0.04, "C12": 0.43, "C13": 0.01, "C14": -0.02, "O1": -1.22, "O2": -1.29, "O3": -1.22}, "mean_basin_volumes_Å3": {"N": 13.4, "H": 6.0, "Cu": 12.3, "C": 9.9, "O": 16.1}}, "structure": {"cell": {"a": 7.737, "b": 8.908, "c": 9.396, "alpha": 72.68, "beta": 77.29, "gamma": 81.19}, "sites": [["N", "2i", 0.2425, 0.0656, 0.8923], ["N", "2i", 0.2402, 0.8094, 0.3025], ["H", "2i", 0.0134, 0.3485, 0.7066], ["H", "2i", 0.092, 0.1799, 0.3114], ["H", "2i", 0.0515, 0.5522, 0.847], ["H", "2i", 0.1933, 0.758, 0.2365], ["H", "2i", 0.2348, 0.6565, 0.745], ["H", "2i", 0.2596, 0.4943, 0.9098], ["H", "2i", 0.2596, 0.9556, 0.7236], ["H", "2i", 0.2521, 0.1872, 0.0453], ["H", "2i", 0.2897, 0.4729, 0.609], ["H", "2i", 0.3747, 0.3095, 0.2114], ["H", "2i", 0.471, 0.4585, 0.3594], ["H", "2i", 0.4436, 0.7335, 0.0702], ["H", "2i", 0.4359, 0.9802, 0.4014], ["Cu", "1a", 0, 0, 0], ["C", "2i", 0.0344, 0.2538, 0.5148], ["C", "2i", 0.0912, 0.3358, 0.5992], ["C", "2i", 0.1387, 0.2433, 0.3756], ["C", "2i", 0.1232, 0.7093, 0.9539], ["C", "2i", 0.1391, 0.8162, 0.4416], ["C", "2i", 0.1718, 0.5941, 0.859], ["C", "2i", 0.2487, 0.4076, 0.5435], ["C", "2i", 0.2953, 0.3161, 0.3204], ["C", "2i", 0.3302, 0.0221, 0.7682], ["C", "2i", 0.326, 0.153, 0.9461], ["C", "2i", 0.3503, 0.3991, 0.404], ["C", "2i", 0.4118, 0.8516, 0.2455], ["C", "2i", 0.5006, 0.0593, 0.6969], ["C", "2i", 0.4945, 0.197, 0.8815], ["O", "2i", 0.0316, 0.8373, 0.8966], ["O", "2i", 0.1729, 0.6795, 0.0774], ["O", "2i", 0.1914, 0.8718, 0.5272]], "relaxed_in": "r²SCAN+rVV10", "starting_structure": "a measured one from the Crystallography Open Database"}, "ground_state": {"method": "r²SCAN+rVV10", "program": "our DFT code", "energy_above_hull_meV_per_atom": 180, "magnetic_order": "ferromagnetic", "kind_of_order_is_decided_in_this_method": false}, "notes_on_the_results": {"notes": ["The remaining notes are on the crystal's structure and ground state.", "Its volume ends 7% smaller than in the measured structure from which it began. The calculation leaves out thermal and zero-point expansion.", "The magnetic order is undecided, since the lowest states are too close to rank with confidence. The spins lie 7.7 Å or more apart and hardly couple, so they would be paramagnetic at all but the lowest temperatures."]}, "run_times": {"this_property": ["Our DFT code, r²SCAN+rVV10 single point with Bader charges (65 atoms, 72 k-points, spin-polarised): 2.9 min on 16 vCPUs (Intel Xeon)."]}}